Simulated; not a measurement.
{"what": "The passage of one Re atom through monolayer h-BN with a six-atom hole (one ring).", "series": ["Metals through monolayer h-BN with a six-atom hole (one ring) (the metal changes)", "Re through openings in monolayer h-BN (the opening changes)", "Re through sheets with a six-atom hole (one ring) (the sheet changes)"], "method": "Plane-wave PAW DFT in our DFT code, with a smooth cutoff about 510 eV, Gaussian smearing of 0.01 eV, a dipole correction and a search for lower electronic states at each minimum and top. Structures, and every value that names no other method, are from r²SCAN+rVV10 on Γ alone, at its own lattice constant. The values of HSE06+rVV10, rev-vdW-DF2, RPBE are single points at those structures, and not their own minima or saddles. HSE06's rVV10 has our DFT code's own fitted damping. RPBE has no dispersion. The periodic cell is neutral, with one guest, and the sheet free-standing, with no substrate, metal film or field. Energies are static, with no zero-point or thermal terms, and with collinear spin and no spin–orbit coupling.", "search": "The learned potential PET-MAD-S 1.6 proposed the structures: it dropped the atom on up to ten spots of each face (or of one, where they're alike) and put it at 16 random places in the sheet, all within 3.5 Å of the defect's middle. The minima and tops given here were then relaxed in r²SCAN+rVV10, with every atom free and the cell fixed, the tops by a climbing elastic band. The atom was also dropped into the widest channel in r²SCAN+rVV10 itself. The path is the lowest over all those hops, which may be joined through copies by symmetry. Hops that looked far lower than the highest weren't climbed. No path was tried on which the atom stays behind in place of one of the sheet's, so a lower route may exist.", "lab_check": "The barriers are unchecked, as we found no measured one for a metal's passage through a known opening. Against related measurements, mostly on supported sheets or bulk crystals, r²SCAN+rVV10 missed two of our marks. Taking a top under the free atom's energy plus 0.3 eV as passable, it gave 4 of 5 reported outcomes (3 of them inferred with DFT's help), but not the only one that was blocked, Au at bilayer silica. For K on graphene it gave a binding 46% (0.46 eV) stronger, and a height just over 7% lower, than those on graphite, against marks of 25% and 7%. It met our marks on 6 bond lengths in graphene's holes (1.2% off on average; 4 are EXAFS fits of N-doped carbon powders) and on adatoms' sites and magnetism (5 of 6 right, but not Co's site).", "known_errors": "The search can miss a lower path or minimum. A second one, with other random starts and twice the effort, moved 5 of 58 random cases' barriers by over 0.1 eV: one down by 0.4 eV (53%), and four up by 8 to 14%. Another learned potential led DFT to a barrier over 0.1 eV lower in 2 of 27 (by 4 to 5%), and to such a deeper minimum in 1 of 28 (by 7% of its binding). Cells about twice as large moved 10 barriers by 0.05 eV on average (1.5% of their mean, but 45% of the smallest), and their binding energies by up to 7%, though the cases that depend most on the k-mesh weren't among them. In 4 cases VASP, on the same structures, differed by up to 0.02 eV in the barrier (at most 8%) and up to 0.13 eV in the binding energy (29% of that one).", "definitions": "A minimum counts if the guest has pulled none of the sheet's atoms from its place and lies within 4.3 Å of the defect's axis, or else only where no other was found. A landing is the lowest such one that an atom dropped from that side relaxed into, which can lie within the sheet, or at which the proposed paths stopped at over 0.5 Å from the middle on that side, if the way from there has the same top. A barrier is the path's top over that landing, so it leaves out the energy to get away again afterwards. The binding energy is the free atom's and the empty sheet's, less that of the deepest minimum that counts, which needn't lie on the path. A height is over the sheet's middle plane, as that lies about the atom. The solid metal is hcp Re.", "empty_sheet": {"cell": "B33N33", "unstrained_lattice_constant_A": 2.499, "faces_are_alike": true, "widest_straight_channel_radius_to_the_nuclei_A": 2.84, "buckling_A": 0.01, "cell_moment_muB": {"r²SCAN+rVV10": 0.0, "HSE06+rVV10": 0.0, "rev-vdW-DF2": 0.0, "RPBE": 0.0}, "highest_filled_and_lowest_empty_level_from_the_upper_vacuum_eV": {"r²SCAN+rVV10": [-5.41, -2.42], "HSE06+rVV10": [-6.14, -2.23]}, "about": "This is the lowest form that was found from starts near the plain cut. One whose atoms have hopped to other sites could be lower.", "largest_move_as_the_opening_relaxed_A": 0.33}, "free_atom_moment_muB": {"r²SCAN+rVV10": 5.0, "HSE06+rVV10": 5.0, "rev-vdW-DF2": 5.0, "RPBE": 5.0}, "outcome": "From above the atom relaxes as far as it does from below, so no barrier was found on the way in. What holds it back is the depth of its minimum. In r²SCAN+rVV10 the opening holds the atom 6.3 eV more tightly than the perfect sheet does, so getting away costs more than passing.", "energies": {"barrier_from_above_eV": {"r²SCAN+rVV10": 0.0}, "binding_energy_eV": {"r²SCAN+rVV10": 6.49, "HSE06+rVV10": 6.17, "rev-vdW-DF2": 6.35, "RPBE": 5.83}, "deepest_minimum_over_the_solid_metal_eV": {"r²SCAN+rVV10": 1.47}, "deepest_minimum_over_an_adatom_on_the_perfect_sheet_eV": {"r²SCAN+rVV10": -6.26, "HSE06+rVV10": -5.96, "rev-vdW-DF2": -6.16, "RPBE": -5.99}}, "agreement": {"binding_energy": "The 4 functionals span 0.66 eV (10% of r²SCAN+rVV10's value), and agree on the sign."}, "landing_from_above": {"height_A": -0.0, "nearest_neighbours_A": {"N": [2.09], "B": [2.22]}, "guest_hirshfeld_moment_muB": 3.46, "guest_bader_charge_e": 0.87, "largest_move_of_a_sheet_atom_A": 0.32, "cell_moment_muB": {"r²SCAN+rVV10": 3.0, "HSE06+rVV10": 3.0, "rev-vdW-DF2": 3.0, "RPBE": 3.0}, "highest_filled_and_lowest_empty_level_from_the_upper_vacuum_eV": {"r²SCAN+rVV10": [-5.16, -3.63], "HSE06+rVV10": [-5.62, -3.23]}}, "structures": {"about": "Cartesian positions in Å, from r²SCAN+rVV10, of the guest and of 24 of the sheet's atoms about its way.", "cell": [[14.996, 0.0, 0.0], [-7.498, 12.987, 0.0], [0.0, 0.0, 14.0]], "empty": ["B -1.15 3.59 0.00", "N 0.00 2.84 0.00", "N -1.25 5.06 0.00", "B 2.54 -2.80 0.00", "N 2.46 -1.42 0.00", "B 2.79 1.61 0.00", "N 3.77 0.70 0.00", "B 1.15 3.59 0.00", "N 2.49 2.91 0.01", "B 3.69 -0.80 0.00", "N -3.76 -3.61 0.00", "N -5.00 -1.45 0.00", "B -5.03 1.44 0.00", "N -3.77 0.70 0.00", "B -1.27 -5.08 0.00", "B -2.54 -2.80 0.00", "N -1.28 -3.61 0.00", "B -3.69 -0.80 0.00", "N -2.46 -1.42 0.00", "B -2.79 1.61 0.00", "B -3.77 3.64 -0.01", "N -2.49 2.91 -0.01", "B 0.00 -3.22 0.00", "N 1.28 -3.61 0.00"], "landing_from_above": ["Re -0.83 -0.01 0.00", "B -1.21 3.51 0.02", "N -0.01 2.74 0.01", "N -1.25 4.99 0.02", "B 2.49 -2.81 0.01", "N 2.45 -1.40 -0.01", "B 2.81 1.60 -0.03", "N 3.78 0.69 -0.04", "B 1.15 3.54 0.00", "N 2.49 2.90 -0.02", "B 3.69 -0.79 -0.02", "N -3.73 -3.57 0.00", "N -5.00 -1.44 0.00", "B -5.03 1.45 0.00", "N -3.80 0.72 0.01", "B -1.25 -5.03 0.01", "B -2.48 -2.80 0.00", "N -1.25 -3.57 0.01", "B -3.74 -0.71 0.00", "N -2.44 -1.35 0.00", "B -2.54 1.40 0.02", "B -3.75 3.59 0.02", "N -2.51 2.83 0.02", "B -0.01 -2.90 0.02", "N 1.23 -3.57 0.02"]}, "run_times": ["relaxation with r²SCAN+rVV10 in our DFT code (2 atoms): 4 s on 8 vCPUs (AMD EPYC).", "starting structures, relaxed by the learned potential PET-MAD-S 1.6 (66 atoms): 75 s on 4 vCPUs (AMD EPYC).", "r²SCAN+rVV10 relaxations in our DFT code, with searches for lower electronic states, 22 runs (66 to 67 atoms): 25 to 740 s each on 16 vCPUs (AMD EPYC, AMD EPYC 9755, Intel Xeon).", "a search for resting places and paths, by the learned potential PET-MAD-S 1.6 (67 atoms): 137 s on 8 vCPUs (AMD EPYC).", "single points in our DFT code, with searches for lower electronic states, by r²SCAN+rVV10, rev-vdW-DF2, RPBE, 3 runs (1 to 67 atoms): 37 to 104 s each on 16 vCPUs (AMD EPYC).", "HSE06+rVV10 single point in our DFT code, started from r²SCAN+rVV10's, with searches for lower electronic states (67 atoms): 21 s on one H100.", "HSE06+rVV10 single point in our DFT code, started from r²SCAN+rVV10's, with searches for lower electronic states, 2 runs (1 to 66 atoms): 15 to 21 s each on one H200.", "r²SCAN+rVV10 relaxation of the solid metal in our DFT code (2 atoms): 11 s on 8 vCPUs (AMD EPYC)."]}